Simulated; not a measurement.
{"formula": "TlMn2O4", "space_group": "C2/c", "property": "relaxed structure and formation energy", "method": {"name": "r²SCAN+U (U = 1.7 eV on Mn)", "program": "our DFT code", "known_error": "On oxides and halides with a U in our tests, it missed measured formation enthalpies by 0.03 eV per atom and volumes by 1% on average. Its competing phases and elements may have used any of our builds. Put on one zero, their energies agreed within 0.13 meV per atom in nine of ten, but about one magnetic run in fifty ended in another state."}, "notes": ["A learned potential took the relaxation's first steps, and DFT finished it. No distortion of lower symmetry was looked for, except any that an order of spins or orbitals brings, so the crystal may be unstable against one.", "The values with spin–orbit coupling rest on a further run, with no atom moved and the spins started along c. All the others leave it out. In our tests on six compounds, our DFT code and VASP differed by 0.01 eV per atom on average in the coupling's effect on the formation energy.", "The hull is built from a list of measured and predicted phases of these elements, in the same method. Most of those were relaxed by a learned potential and then loosely by DFT, which in a few left the potential's cell as it was.", "The energies of the metals with a U, and of O₂, F₂ and Cl₂, each have a shift that is fitted to measured formation enthalpies.", "A label such as Mn1 counts that element's sites, in the structure's order.", "The formation energy is relative to hcp Tl, Mn's fitted energy and O₂'s fitted energy.", "r²SCAN+U can choose the wrong magnetic order, or give one to a crystal that really has none."], "caution": "Some of these results are doubtful; see the notes after them.", "values": {"formation_energy_eV_per_atom": -1.612, "energy_above_hull_meV_per_atom": 84, "band_gap_eV": 0.0, "states_at_fermi_level_per_eV_per_atom": 0.14, "unenhanced_sommerfeld_coefficient_mJ_per_K2_per_mol_of_atoms": 0.33, "density_g_per_cm3": 7.05, "volume_Å3_per_atom": 12.72, "magnetic_order": "antiferromagnetic", "kind_of_order_is_decided_in_this_method": false, "net_moment_μB_per_formula_unit": 0.0, "formation_energy_with_spin_orbit_eV_per_atom": -1.601, "band_gap_with_spin_orbit_eV": 0.0, "states_at_fermi_level_with_spin_orbit_per_eV_per_atom": 0.14, "dimensions_of_bonding": 3, "is_polar": false, "nearest_neighbours_Å": {"Mn–O": 1.95, "Tl–O": 2.18}, "neighbours": {"Tl": "4 O (2 at 2.18 and 2 at 2.19 Å) [TlO₄ tetrahedron]", "Mn1": "6 O (2 at 2.11, 2 at 2.14 and 2 at 2.17 Å) [MnO₆ octahedron, angles 77 to 103°]", "Mn2": "6 O (4 at 1.95 and 2 at 2.31 Å) [MnO₆ octahedron, uneven bonds, angles 82 to 98°]", "O1": "3 Mn (1 at 1.95, 1 at 2.14 and 1 at 2.31 Å) and 1 Tl at 2.18 Å", "O2": "3 Mn (1 at 1.95, 1 at 2.11 and 1 at 2.17 Å) and 1 Tl at 2.19 Å"}, "shortest_distances_of_other_pairs_Å": {"Mn–Mn": 3.09, "Tl–Mn": 3.57, "Tl–Tl": 3.71}, "lowest_mixture_of_other_formulas": [{"formula": "TlMn4O8", "space_group": "I4/m", "share_of_atoms": 0.619, "formation_energy_eV_per_atom": -1.796, "structure_is_by_analogy": true}, {"formula": "Tl3MnO3", "space_group": "P-1", "share_of_atoms": 0.222, "formation_energy_eV_per_atom": -1.189, "structure_is_by_analogy": true}, {"formula": "Mn2O3", "space_group": "Pbca", "share_of_atoms": 0.159, "formation_energy_eV_per_atom": -2.018, "structure_is_from": "the Materials Project"}], "energy_above_that_mixture_meV_per_atom": 84}, "structure": {"cell": {"a": 8.646, "b": 8.816, "c": 6.291, "beta": 132.01}, "sites": [["Tl", "4e", 0, 0.388, 0.25], ["Mn", "4a", 0, 0, 0], ["Mn", "4c", 0.25, 0.25, 0], ["O", "8f", 0.0204, 0.241, 0.9907], ["O", "8f", 0.2221, 0.0295, 0.9611]], "relaxed_in": "r²SCAN+U (U = 1.7 eV on Mn)", "before_relaxation": {"source": "a calculated one from the Alexandria database", "space_group": "C2/c", "cell": {"a": 8.819, "b": 8.976, "c": 6.386, "beta": 132.77}, "sites": [["Tl", "4e", 0, 0.3865, 0.25], ["Mn", "4a", 0, 0, 0], ["Mn", "4c", 0.25, 0.25, 0], ["O", "8f", 0.0182, 0.2426, 0.9877], ["O", "8f", 0.2211, 0.0287, 0.9603]]}}, "notes_on_the_results": {"notes": ["The states at the Fermi level are averaged over about 0.1 eV. Its bands overlap so little that this average may be what gives it most of them, so they and the Sommerfeld coefficient are only rough.", "Through its 4 O, Tl shares corners with 12 Mn. Through its 6 O, each Mn shares edges with 6 Mn, and corners with 6 Tl.", "Another structure of this formula, one built by analogy with a form of BaMn₂O₄, in space group P2_1/m, lies 73 meV per atom below the crystal. That structure has a formation energy of −1.685 eV per atom and 13.5 Å³ per atom, and is listed with 14 atoms in its primitive cell. On its own mesh of k-points, that structure's gap is zero in r²SCAN+U (a full calculation may find another magnetic order, and a gap that differs by about 1 eV).", "In its magnetic order, a distortion shifts atoms by up to 0.01 Å, which is averaged out in the structure that is given. Before that averaging, Mn2 has 6 O (4 at 1.95 to 1.96 and 2 at 2.30 to 2.33 Å).", "Occupations of the d shells' natural orbitals, out of 1 for each spin, with U = 1.7 eV on Mn: Mn1, majority 1.00 × 2, 0.99, 0.96, 0.91 and minority 0.12, 0.11, 0.03 × 3; Mn2, majority 1.00 × 2, 0.99, 0.98, 0.50 and minority 0.24, 0.13, 0.08, 0.06, 0.05.", "The electrons with a U may settle in several states, and this is the lowest that a search found in this cell.", "It has no gap, as the valence and conduction bands overlap, by at least 0.18 eV.", "With spin–orbit coupling it has no gap, as the valence and conduction bands overlap by at least 0.18 eV. Without it there is none, as they overlap by at least 0.18 eV. The two overlaps come from different k-points, so a change in them needn't all be the coupling's.", "The crystal comes out as a metal with its U, which suits insulators: a U favours moments, and an order of charges or orbitals that would open a gap can be missed."]}, "run_times": {"relaxation_and_ground_state": ["The learned potential PET-OMat, first guess at the structure, which DFT may not use (14 atoms): 12 s on 4 vCPUs (Intel Xeon).", "Our DFT code, r²SCAN+U single point, 4 runs (spin-polarised): from 16 s (28 atoms, 16 k-points, light settings) to 29 s (14 atoms, 60 k-points) on 4 vCPUs (Intel Xeon), summing to 91 s.", "Our DFT code, r²SCAN+U single point, 22 runs (spin-polarised): from 9 s (14 atoms, 5×5×5 k-mesh, light settings) to 1.8 min (28 atoms, 256 k-points) on 16 vCPUs (Intel Xeon), summing to 10 min.", "Our DFT code, r²SCAN+U search for the lowest filling of the orbitals, 2 runs (spin-polarised, light settings): 56 s (28 atoms, 8 k-points) and 68 s (14 atoms, 16 k-points) on 4 vCPUs (Intel Xeon).", "Our DFT code, r²SCAN+U relaxation, 4 runs (spin-polarised): from 43 s (14 atoms, 6×6×6 k-mesh, 7 steps) to 2.0 min (28 atoms, 108 k-points, 8 steps) on 16 vCPUs (Intel Xeon), summing to 5.5 min.", "Our DFT code, r²SCAN+U single point with band energies, 3 runs (28 atoms, 256 k-points, spin-polarised): from 1.7 min (bands at 30 k-points) to 4.2 min (bands at 202 k-points) on 16 vCPUs (Intel Xeon), summing to 8.4 min.", "Our DFT code, r²SCAN+U single point with density of states (28 atoms, 75 k-points, 600-point k-mesh for the density of states, spin-polarised): 99 s on 16 vCPUs (Intel Xeon).", "Our DFT code, r²SCAN+U+SOC single point with density of states (28 atoms, 75 k-points, 600-point k-mesh for the density of states): 3.3 min on 16 vCPUs (Intel Xeon).", "Our DFT code, r²SCAN+U+SOC single point with band energies (28 atoms, 75 k-points, bands at 11 k-points): 93 s on 16 vCPUs (Intel Xeon).", "Together these used 8.5 vCPU-hours."]}}